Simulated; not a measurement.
{"formula": "Na2NiVF7", "space_group": "Imma", "property": "Bader charges", "method": {"name": "r²SCAN+U (U = 2.4 eV on Ni and 1 eV on V), with Bader's analysis of the density", "program": "our DFT code", "known_error": "In our tests on over 100 crystals, our DFT code's and VASP's mean charges of an element differed by 0.01 e in the median, and by about 0.3 e at most, in perchlorates, where our DFT code's match a calculation with all the electrons."}, "notes": ["A Bader charge is not an oxidation state: in a salt it's usually smaller, and in an alloy it also counts how the atoms share the space.", "Our own script averages the atoms' charges, and gives any maximum of the density on a bond between two like atoms of a non-metal or metalloid to those atoms.", "The remaining notes are on the crystal's structure and ground state.", "In our tests on five chlorides and bromides, the gap in r²SCAN with a U was up to 1.5 eV too narrow. We have tested no fluoride, whose gap may be several eV too narrow.", "r²SCAN+U can choose the wrong magnetic order, or give one to a crystal that really has none."], "structure": {"cell": {"a": 7.221, "b": 10.253, "c": 7.434}, "sites": [["Na", "4a", 0, 0, 0], ["Na", "4c", 0.25, 0.25, 0.25], ["Ni", "4d", 0.25, 0.25, 0.75], ["V", "4b", 0, 0, 0.5], ["F", "4e", 0, 0.25, 0.8518], ["F", "8h", 0, 0.0913, 0.2691], ["F", "16j", 0.2014, 0.1167, 0.5608]], "relaxed_in": "r²SCAN+U (U = 2.4 eV on Ni and 1 eV on V)", "starting_structure": "a calculated one from the Materials Project"}, "values": {"mean_charges_e": {"Na": 0.92, "Ni": 1.5, "V": 2.13, "F": -0.78}, "mean_basin_volumes_Å3": {"Na": 9.0, "Ni": 8.6, "V": 7.8, "F": 14.8}}, "ground_state": {"method": "r²SCAN+U", "program": "our DFT code", "energy_above_hull_meV_per_atom": 7, "magnetic_order": "ferrimagnetic"}, "run_times": {"this_property": ["Our DFT code, r²SCAN+U single point with Bader charges (22 atoms, 192 k-points, spin-polarised): 42 s on 16 vCPUs (AMD EPYC)."]}}